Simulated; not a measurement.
{"subject": "A step of wet etching: the Ge–Si bond of Ge(SiH₃)(OH)₂–SiH₃, attacked in water by HO₂⁻, as an oxidant, with 6 further water molecules", "context": "The cluster is a free molecule that stands for one site of SiGe, with no lattice to hold it. The etchant is met in the SC-1 clean. Clusters and etchants are crossed systematically, so this needn't be a workable etch, and one step's rate isn't a film's etch rate.", "cluster_smiles": "[OH][Ge:1]([OH])([SiH3])[SiH3:2]", "etchant_smiles": "[O-:3][OH:4]", "numbered_atoms": "1 is the centre, 2 leaves it, and 3 or an atom like it attacks, and parts from 4. Protons on N, O, S and halogens are free to move, so the names are of the starting forms.", "total_charge": -1, "method": {"search": "A learned potential (OrbMol-v2), with a correction for the solvent that we fitted to DFT, searched at random for the complexes, intermediates and saddles, with protons passing directly or by way of the other molecules. It kept only paths on which the named etchant breaks the named bond, though a water may bind the centre too, and which leave the cluster's other bonds whole. So an attack by another of the molecules, on another bond or on a capping group may be faster. Most of that search ran on a quicker network that we taught to copy the potential, which then refined the lowest. All structures are closed shells, so no path by way of radicals, or of the solid's own electrons and holes, was searched.", "structures_and_vibrations": "B3LYP-D4 in PySCF, in a C-PCM continuum of water with SMD's radii (but at least 2 Å for metals), then converged the lowest candidates, followed each saddle downhill to both its ends by relaxations in short steps, and gave the vibrations, by differences of its forces. Its basis is def2-SVP on H to F, and def2-TZVP on heavier atoms without the main groups' f functions, with diffuse functions on N, chalcogens and halogens. Every structure, vibration and energy here is from DFT or beyond. ", "energies": "Final energies are single points by PySCF, in the def2-TZVPD basis with density fitting, in SMD's continuum of water at 25 °C, with SMD18's radii for Br and I and at least 2 Å for each metal. Elements past Kr have def2's scalar-relativistic core potentials, and there is no other relativity, no spin–orbit coupling and no counterpoise correction. The second continuum is C-PCM, with 1.2 times the van der Waals radii (1.32 Å for H, and at least 2.4 Å for metals) and no surface tensions. The values in a vacuum are on the same structures. There most ions with two or more negative charges don't bind their last electrons, which only the basis holds in. CCSD(T) is a composite estimate of its basis limit in a vacuum, with ωB97M-V's solvation energy added: Hartree–Fock in quadruple zeta, MP2's correlation extrapolated from triple and quadruple zeta (both by PySCF), and Psi4's DLPNO-CCSD(T) less its local MP2 in triple zeta, with its normal cut-offs, but for a tight one on pairs and looser ones on triples. The bases are jun-cc-pV(n+d)Z for H, B to F and Al to Cl, cc-pwCVnZ for the d block, and aug-cc-pwCVnZ less its highest diffuse shell for the heavier p block, with core potentials from Cu on. The d block's outer cores and the heavier p block's d shells are correlated, and other cores are frozen. On 14 small reactions of ours, the local approximation was 0.014 eV (0.6% of their mean size) from canonical CCSD(T) on average, and at most 0.04 eV (3%), and bound every complex a little too weakly.", "charges_and_bond_orders": "Charges, Wiberg's bond orders (both in intrinsic atomic orbitals) and frontier levels are ωB97M-V's in SMD. Atoms are numbered by their lines in that point's own structure, and angles are in degrees.", "free_energies": "A free energy adds to each method's energy the zero-point and thermal terms of a rigid rotor and harmonic oscillator, with Grimme's free-rotor entropy for soft modes, at 1 mol/L. Each state is the lowest arrangement that was found for it, with no symmetry number or entropy of conformers, so values are for one bond. Changes of conformer and of hydrogen bonds, the moves of protons away from an intermediate's centre or within the reactants' and products' complexes, and a metal's uptake of water are all taken to be fast.", "barriers_and_rates": "The barrier is the largest rise in free energy along the path, from the separate reactants, their complex, or any intermediate that is reached before that rise's top. B3LYP-D4, with estimated thermal terms, judges which minima off the path are so reached. But where such a minimum seemed deep enough to raise the barrier, and its way in lay within about 30 kJ/mol of that top, ωB97M-V at 25 °C settles it for all methods. Every method's barrier is along the path that is lowest by ωB97M-V, which needn't be its own lowest. Rates are Eyring's, with no tunnelling or recrossing. The continuum is that of pure water at 25 °C at every temperature, which is a rough stand-in for a hot or concentrated bath, and its own entropy is counted in the energy. Bringing molecules together costs a gas's entropy here, so a barrier from the separate reactants probably grows too fast with temperature, by roughly 15 kJ/mol in 100 K, and these rates give no reliable activation energy."}, "known_errors": "These calculations missed their check against measurements, in every method. On 31 measured rates of molecules in water, ωB97M-V's barriers are 13 kJ/mol (17%) off on average, which is over a hundredfold in rate. It orders 49 of 53 clearly different pairs of molecules' rates rightly, but its differences are about as far off as the measured ones are large. Against 19 etch rates of Si, Ge and their compounds, each taken as one site's barrier, it's 27 kJ/mol (30%) off, and orders only 16 of 21 clear pairs rightly, so it doesn't predict selectivities. Its 22 activation energies are 30 kJ/mol (51%) too low on average. No molecule tested an oxidation, fluoride's attack on Si, or any bond of Si or Ge but Si–O, and nothing tested HfO₂, ZrO₂, a low-k film or any III–V compound but AlN. For bonds of Ge, ωB97M-V rightly makes SiGe slower than Si in TMAH, but with a barrier 40 kJ/mol (46%) too high. That of Ge in H₂O₂ is 57 (83%) too high, which wrongly makes it slower than Si there, though it really etches far faster. In our oxidations by peroxides, ωB97M-V is on average 14 kJ/mol (about 12% of the barrier) above CCSD(T) at 100 highest saddles whose O–O is over 1.7 Å, by up to 49, but on average level with it at 292 shorter ones. So a barrier with a long O–O is probably too high, and its choice between two mechanisms with unlike O–O lengths is unreliable. The products' complex is the lowest oxidised form that was found, which may lie further steps beyond the last saddle. In our own tests, three new searches in place of the one, with an earlier and less thorough way of following them up, moved 102 barriers by 4 kJ/mol (6%) on average, 13 of them by over 10, and by at most 26. Converging and vibrating the structures again in a triple-zeta basis on every atom moved 21 smaller cases' barriers by 1.2 kJ/mol (1.4%) on average, and by at most 4. The forces leave out the grid's response. Adding it, on a finer grid, moved 34 structures' free energies by 0.3 kJ/mol on average (0.4% of a typical barrier), and by at most 3.", "separate_reactants": {"about": "The zero of every level is the cluster alone at 1 mol/L, and the etchant together with its waters at 1 mol/L, each in the continuum. The etchant's waters are arranged as in a further search, for forms with fewer hydrogen bonds, whose softer vibrations lower the free energy. ", "cluster": {"centre": "Ge2", "centre's_charge": 0.85, "centre's_neighbours": [{"atoms": "Ge2–Si5", "group": "SiH₃, which leaves", "length_ang": 2.409, "bond_order": 0.93, "charge": 0.41}, {"atoms": "Ge2–O1", "group": "OH", "length_ang": 1.83, "bond_order": 0.74, "charge": -0.89, "hydrogen_bonds_accepted": 0, "angle_from_the_leaving_atom": 109}, {"atoms": "Ge2–O3", "group": "OH", "length_ang": 1.83, "bond_order": 0.74, "charge": -0.89, "hydrogen_bonds_accepted": 0, "angle_from_the_leaving_atom": 110}, {"atoms": "Ge2–Si4", "group": "SiH₃", "length_ang": 2.398, "bond_order": 0.96, "charge": 0.44, "angle_from_the_leaving_atom": 123}], "highest_filled_eV": -9.511, "lowest_empty_eV": 0.824}, "etchant_with_its_waters": {"molecules": "HO₂⁻ + 6 H₂O", "highest_filled_eV": -8.924}}, "mechanism": "oxidation in several steps", "lowest_path_found": [{"point": "the reactants' complex", "molecules": "GeSi₂H₈O₂ + HO₂⁻ + 6 H₂O", "free_energy_at_25_C_kJ_per_mol": {"ωB97M-V": 20.7, "PBE0-D3(BJ)": 11.3, "r²SCAN-D4": 11.4, "LC-ωPBE-D3(BJ)": 23.8, "ωB97M-V in C-PCM": 7.9}, "energy_without_thermal_terms_by_ωB97M-V_kJ_per_mol": -59.0, "centre": "Ge2", "centre's_charge": 0.83, "centre's_neighbours": [{"atoms": "Ge2–Si5", "group": "SiH₃, which leaves", "length_ang": 2.404, "bond_order": 0.94, "charge": 0.42}, {"atoms": "Ge2–O1", "group": "OH", "length_ang": 1.816, "bond_order": 0.77, "charge": -0.87, "hydrogen_bonds_accepted": 1, "angle_from_the_leaving_atom": 110}, {"atoms": "Ge2–O3", "group": "OH", "length_ang": 1.832, "bond_order": 0.73, "charge": -0.87, "hydrogen_bonds_accepted": 1, "angle_from_the_leaving_atom": 103}, {"atoms": "Ge2–Si4", "group": "SiH₃", "length_ang": 2.403, "bond_order": 0.95, "charge": 0.42, "angle_from_the_leaving_atom": 123}], "imaginary_modes_counted_as_real_per_cm": ["14i"]}, {"point": "saddle 1", "what": "Between the two ends of its descents, Si5–O6 forms.", "unstable_mode_per_cm": "34i", "that_mode_mostly_changes": ["Si5–O6"], "free_energy_at_25_C_kJ_per_mol": {"ωB97M-V": 32.3, "PBE0-D3(BJ)": 26.8, "r²SCAN-D4": 23.5, "LC-ωPBE-D3(BJ)": 38.2, "ωB97M-V in C-PCM": 10.9}, "energy_without_thermal_terms_by_ωB97M-V_kJ_per_mol": -52.7, "centre": "Ge2", "centre's_charge": 0.83, "centre's_neighbours": [{"atoms": "Ge2–Si5", "group": "SiH₃, which leaves", "length_ang": 2.404, "bond_order": 0.93, "charge": 0.45}, {"atoms": "Ge2–O1", "group": "OH", "length_ang": 1.835, "bond_order": 0.73, "charge": -0.86, "hydrogen_bonds_accepted": 1, "angle_from_the_leaving_atom": 110}, {"atoms": "Ge2–O3", "group": "OH", "length_ang": 1.826, "bond_order": 0.76, "charge": -0.91, "hydrogen_bonds_accepted": 0, "angle_from_the_leaving_atom": 111}, {"atoms": "Ge2–Si4", "group": "SiH₃", "length_ang": 2.404, "bond_order": 0.95, "charge": 0.41, "angle_from_the_leaving_atom": 122}], "other_changing_bonds": [{"atoms": "Si5–O6", "length_ang": 2.474, "bond_order": 0.12}]}, {"point": "intermediate 1", "what": "an intermediate with the bond whole", "molecules": "GeSi₂H₉O₄⁻ + 6 H₂O", "free_energy_at_25_C_kJ_per_mol": {"ωB97M-V": 17.1, "PBE0-D3(BJ)": 16.3, "r²SCAN-D4": 14.3, "LC-ωPBE-D3(BJ)": 26.2, "ωB97M-V in C-PCM": -0.2}, "energy_without_thermal_terms_by_ωB97M-V_kJ_per_mol": -63.4, "centre": "Ge2", "centre's_charge": 0.74, "centre's_neighbours": [{"atoms": "Ge2–Si5", "group": "SiH₃(O), which leaves", "length_ang": 2.445, "bond_order": 0.84, "charge": 0.6}, {"atoms": "Ge2–O1", "group": "OH", "length_ang": 1.862, "bond_order": 0.69, "charge": -0.85, "hydrogen_bonds_accepted": 1, "angle_from_the_leaving_atom": 108}, {"atoms": "Ge2–O3", "group": "OH", "length_ang": 1.855, "bond_order": 0.7, "charge": -0.83, "hydrogen_bonds_accepted": 2, "angle_from_the_leaving_atom": 114}, {"atoms": "Ge2–Si4", "group": "SiH₃", "length_ang": 2.411, "bond_order": 0.96, "charge": 0.4, "angle_from_the_leaving_atom": 127}]}, {"point": "saddle 2", "what": "Between the two ends of its descents, Ge2–O6 forms, Ge2–Si5 breaks, O6–O7 breaks and H25 moves from O9 to O7.", "unstable_mode_per_cm": "179i", "that_mode_mostly_changes": ["O7–H25"], "free_energy_at_25_C_kJ_per_mol": {"ωB97M-V": 26.2, "PBE0-D3(BJ)": 27.4, "r²SCAN-D4": 13.5, "LC-ωPBE-D3(BJ)": 54.0, "ωB97M-V in C-PCM": 10.1}, "energy_without_thermal_terms_by_ωB97M-V_kJ_per_mol": -50.7, "centre": "Ge2", "centre's_charge": 0.59, "centre's_neighbours": [{"atoms": "Ge2–Si5", "group": "SiH₃(O), which leaves", "length_ang": 2.751, "bond_order": 0.43, "charge": 0.81}, {"atoms": "Ge2–O1", "group": "OH", "length_ang": 1.901, "bond_order": 0.65, "charge": -0.82, "hydrogen_bonds_accepted": 2, "angle_from_the_leaving_atom": 110}, {"atoms": "Ge2–O3", "group": "OH", "length_ang": 1.901, "bond_order": 0.67, "charge": -0.86, "hydrogen_bonds_accepted": 1, "angle_from_the_leaving_atom": 109}, {"atoms": "Ge2–Si4", "group": "SiH₃", "length_ang": 2.446, "bond_order": 0.95, "charge": 0.35, "angle_from_the_leaving_atom": 139}, {"atoms": "Ge2–O6", "group": "O(O)(Si)", "length_ang": 2.7, "bond_order": 0.12, "charge": -0.57, "hydrogen_bonds_accepted": 1, "angle_from_the_leaving_atom": 37}], "other_changing_bonds": [{"atoms": "O6–O7", "length_ang": 1.514, "bond_order": 0.92}, {"atoms": "O7–H25", "length_ang": 2.149, "bond_order": 0}]}, {"point": "the products' complex", "molecules": "GeSiH₆O₃ + SiH₃O⁻ + 6 H₂O", "free_energy_at_25_C_kJ_per_mol": {"ωB97M-V": -443.5, "PBE0-D3(BJ)": -432.4, "r²SCAN-D4": -445.7, "LC-ωPBE-D3(BJ)": -435.3, "ωB97M-V in C-PCM": -459.3}, "energy_without_thermal_terms_by_ωB97M-V_kJ_per_mol": -525.9, "centre": "Ge2", "centre's_charge": 1.3, "centre's_neighbours": [{"atoms": "Ge2–Si5", "group": "SiH₃(O), which leaves", "length_ang": 4.776, "bond_order": 0, "charge": 1.01}, {"atoms": "Ge2–O1", "group": "OH", "length_ang": 1.79, "bond_order": 0.8, "charge": -0.9, "hydrogen_bonds_accepted": 0}, {"atoms": "Ge2–O3", "group": "OH", "length_ang": 1.817, "bond_order": 0.71, "charge": -0.84, "hydrogen_bonds_accepted": 2}, {"atoms": "Ge2–Si4", "group": "SiH₃", "length_ang": 2.39, "bond_order": 0.93, "charge": 0.43}, {"atoms": "Ge2–O7", "group": "OH", "length_ang": 1.793, "bond_order": 0.78, "charge": -0.88, "hydrogen_bonds_accepted": 1}]}], "barrier": {"at_25_C_kJ_per_mol": {"ωB97M-V": 32.3, "PBE0-D3(BJ)": 27.4, "r²SCAN-D4": 23.5, "LC-ωPBE-D3(BJ)": 54.0, "ωB97M-V in C-PCM": 10.9}, "range_over_the_methods_kJ_per_mol": 43.1, "that_range_as_percent_of_ωB97M-V's_barrier": 133, "by_ωB97M-V_it_runs": "from the separate reactants to saddle 1", "its_parts_by_ωB97M-V_kJ_per_mol": {"energy_in_a_vacuum": -172.3, "the_continuum": 119.6, "zero_point_energy": 18.0, "thermal_enthalpy": -9.1, "minus_T_times_entropy": 76.1}, "the_same_rise_by_the_structures'_B3LYP-D4_kJ_per_mol": 25.5}, "rates": [{"celsius": 25, "barrier_by_ωB97M-V_kJ_per_mol": 32.3, "log10_of_the_rate_per_second_with_1_mol_per_L_of_etchant": {"ωB97M-V": 7.1, "PBE0-D3(BJ)": 8.0, "r²SCAN-D4": 8.7, "LC-ωPBE-D3(BJ)": 3.3, "ωB97M-V in C-PCM": 10.9}, "log10_of_the_dilute_rate_constant_from_the_separate_reactants_by_ωB97M-V_L_per_mol_s": 7.1}, {"celsius": 80, "barrier_by_ωB97M-V_kJ_per_mol": 45.9, "log10_of_the_rate_per_second_with_1_mol_per_L_of_etchant": {"ωB97M-V": 6.1, "PBE0-D3(BJ)": 6.9, "r²SCAN-D4": 7.4, "LC-ωPBE-D3(BJ)": 3.1, "ωB97M-V in C-PCM": 9.3}}], "ways_into_side_wells": [{"from": "intermediate 1", "to": "an intermediate with the bond broken and nothing in its place", "point": "saddle 3", "what": "Between the two ends of its descents, Ge2–Si5 breaks.", "unstable_mode_per_cm": "97i", "that_mode_mostly_changes": ["Ge2–Si5"], "free_energy_at_25_C_kJ_per_mol": {"ωB97M-V": 41.1, "PBE0-D3(BJ)": 43.6, "r²SCAN-D4": 41.4, "LC-ωPBE-D3(BJ)": 65.9, "ωB97M-V in C-PCM": 27.4}, "energy_without_thermal_terms_by_ωB97M-V_kJ_per_mol": -37.2, "centre": "Ge2", "centre's_charge": 0.51, "centre's_neighbours": [{"atoms": "Ge2–Si5", "group": "SiH₃(O), which leaves", "length_ang": 2.949, "bond_order": 0.32, "charge": 0.87}, {"atoms": "Ge2–O1", "group": "OH", "length_ang": 1.91, "bond_order": 0.67, "charge": -0.82, "hydrogen_bonds_accepted": 2, "angle_from_the_leaving_atom": 115}, {"atoms": "Ge2–O3", "group": "OH", "length_ang": 1.953, "bond_order": 0.59, "charge": -0.82, "hydrogen_bonds_accepted": 2, "angle_from_the_leaving_atom": 108}, {"atoms": "Ge2–Si4", "group": "SiH₃", "length_ang": 2.48, "bond_order": 0.94, "charge": 0.31, "angle_from_the_leaving_atom": 138}]}], "net_reaction": {"about": "That bond's reaction with the neutral reagent, between separate molecules in the continuum with no explicit water, each at 1 mol/L but for water, which is pure. The path's own products may differ from these, as by taking up water. Against eight measured equilibria, ωB97M-V's net reactions are 28 kJ/mol (109%) too favourable for the four in which HF replaces a borate's OH, and 6 (47%) off on average for the rest.", "smiles": "OO + [OH][Ge]([OH])([SiH3])[SiH3] >> O + [OH][Ge]([OH])([SiH3])[O][SiH3]", "free_energy_at_25_C_kJ_per_mol": {"ωB97M-V": -456.6, "PBE0-D3(BJ)": -434.8, "r²SCAN-D4": -448.8, "LC-ωPBE-D3(BJ)": -449.6, "CCSD(T)": -465.3, "ωB97M-V in C-PCM": -457.1}, "energy_without_thermal_terms_by_ωB97M-V_kJ_per_mol": -472.5}, "other_saddles_or_held_points": {"about": "These are the structures' own B3LYP-D4 energies, with no thermal terms, above the reactants' complex. None is on the paths above.", "list": [{"between": ["the products' complex", "an intermediate with the bond broken and nothing in its place"], "is_a_saddle": true, "energy_kJ_per_mol": 17.2, "changing_bonds_ang": ["Ge–O 2.69", "O–O 1.50"]}]}, "starts_in_the_search": 8682, "series": ["Ge–SiH₃, with OH or SiH₃ on the centre, in which what changes is the number of SiH₃ groups on the centre", "Ge(SiH₃)–SiH₃, with H or OH on the centre, in which what changes is the number of OH groups on the centre", "Ge(SiH₃)–SiH₃, with OH or F on the centre, in which what changes is the number of F groups on the centre", "M(OH)₂ with two M′H₃ groups, one of which leaves, in which what changes is the elements M and M′", "Ge(SiH₃)(OH)₂–SiH₃ with each etchant"], "structures_ang": {"the separate cluster": ["O -0.869 -1.745 0.795", "Ge -0.064 -0.153 0.389", "O 0.074 0.758 1.970", "Si 2.197 -0.765 -0.128", "Si -1.464 1.079 -1.136", "H -1.830 -1.659 0.901", "H -0.764 1.171 2.234", "H 2.761 -1.532 1.010", "H 2.994 0.466 -0.354", "H 2.204 -1.599 -1.355", "H -0.835 2.392 -1.423", "H -1.609 0.303 -2.392", "H -2.795 1.282 -0.510"], "the reactants' complex": ["O 0.121 -1.387 -0.022", "Ge 1.710 -0.659 -0.517", "O 1.670 1.103 -0.016", "Si 3.342 -1.812 0.818", "Si 1.844 -0.524 -2.913", "O -1.812 -0.269 -1.329", "O -3.076 -0.475 -0.628", "O -0.303 -1.099 2.648", "O 0.885 1.455 2.614", "O -2.775 0.071 2.088", "O -1.475 2.507 1.792", "O -2.224 -0.657 -3.907", "O -0.789 2.144 -0.858", "H -0.666 -0.967 -0.522", "H 1.519 1.217 0.953", "H 4.702 -1.356 0.437", "H 3.231 -3.275 0.595", "H 3.097 -1.503 2.249", "H 0.725 0.311 -3.417", "H 1.749 -1.888 -3.491", "H 3.139 0.088 -3.304", "H -3.252 -1.422 -0.759", "H 0.181 -0.261 2.805", "H -0.146 -1.272 1.685", "H 0.042 1.939 2.400", "H 1.352 1.994 3.270", "H -1.951 -0.401 2.353", "H -2.889 -0.153 1.135", "H -2.019 1.698 1.948", "H -1.276 2.463 0.822", "H -1.463 -0.241 -4.336", "H -2.071 -0.505 -2.923", "H -1.250 1.273 -1.041", "H 0.126 1.865 -0.629"], "saddle 1": ["O 1.567 -1.161 0.984", "Ge 2.275 0.503 0.670", "O 1.254 1.656 1.652", "Si 4.363 0.502 1.860", "Si 2.147 1.008 -1.677", "O -0.106 0.036 -1.360", "O -0.131 -1.397 -1.079", "O -3.926 -0.216 -2.016", "O -2.635 -1.860 -0.202", "O 0.018 -1.416 3.197", "O -2.353 -0.405 2.138", "O -1.658 0.359 -3.401", "O -1.234 1.465 0.471", "H 0.917 -1.372 0.261", "H 0.348 1.721 1.270", "H 5.316 -0.433 1.209", "H 4.141 0.069 3.265", "H 4.952 1.866 1.860", "H 1.157 2.048 -2.042", "H 2.225 -0.177 -2.562", "H 3.469 1.697 -1.910", "H -1.064 -1.563 -0.763", "H -3.146 -0.017 -2.598", "H -4.562 -0.673 -2.587", "H -3.172 -1.289 -0.803", "H -2.619 -1.388 0.666", "H 0.625 -1.307 2.417", "H 0.364 -0.808 3.867", "H -1.540 -0.772 2.560", "H -2.020 0.350 1.597", "H -1.422 -0.303 -4.067", "H -1.003 0.218 -2.632", "H -1.707 2.181 0.022", "H -0.839 0.877 -0.266"], "intermediate 1": ["O 2.761 -0.382 -0.980", "Ge 1.022 -0.837 -0.493", "O 0.542 0.561 0.628", "Si 1.464 -2.596 1.094", "Si -0.335 -0.988 -2.521", "O -1.892 -0.873 -1.474", "O -1.943 -1.851 -0.399", "O -1.752 -0.338 1.842", "O -0.421 2.701 -0.789", "O -3.666 1.685 1.593", "O 4.564 0.278 0.923", "O -2.890 1.538 -1.009", "O 2.411 1.016 2.602", "H 2.793 0.043 -1.852", "H 0.240 1.351 0.112", "H 1.511 -3.899 0.379", "H 0.385 -2.657 2.112", "H 2.767 -2.394 1.783", "H -1.007 0.145 -3.244", "H -0.637 -2.398 -2.915", "H 0.973 -0.888 -3.356", "H -1.937 -1.286 0.422", "H -2.429 0.377 1.834", "H -0.922 0.082 1.509", "H -1.336 2.362 -0.952", "H -0.008 2.739 -1.665", "H -3.510 1.681 0.616", "H -4.563 1.338 1.707", "H 4.982 -0.555 1.191", "H 3.945 0.026 0.189", "H -2.566 0.603 -1.171", "H -3.472 1.751 -1.754", "H 3.225 0.769 2.112", "H 1.702 0.898 1.927"], "saddle 2": ["O -0.103 -1.154 -0.219", "Ge -0.693 -0.108 1.255", "O -0.995 -1.488 2.527", "Si -3.014 0.085 0.508", "Si 1.345 1.499 2.166", "O 0.925 1.933 0.544", "O 1.846 2.934 -0.122", "O -0.026 0.406 -2.489", "O -0.869 2.942 -1.590", "O -1.422 -3.307 -1.082", "O -2.037 -3.858 1.618", "O 2.551 0.993 -1.911", "O 2.699 -1.265 -0.313", "H 0.876 -1.260 -0.192", "H -0.211 -1.603 3.086", "H -3.687 -1.232 0.312", "H -3.104 0.821 -0.784", "H -3.830 0.848 1.497", "H 0.472 1.890 3.310", "H 2.019 0.198 2.461", "H 2.488 2.469 2.309", "H 2.223 2.337 -0.818", "H -0.417 1.271 -2.234", "H -0.140 -0.167 -1.690", "H -0.138 2.986 -0.945", "H -0.676 3.647 -2.227", "H -0.923 -2.492 -0.793", "H -2.188 -2.971 -1.569", "H -1.891 -3.762 0.652", "H -1.660 -3.021 1.986", "H 1.636 0.783 -2.250", "H 3.110 1.114 -2.693", "H 3.062 -1.022 0.552", "H 2.777 -0.450 -0.862"], "the products' complex": ["O -1.299 -1.709 -1.458", "Ge 0.321 -1.459 -0.739", "O -0.023 -1.239 1.031", "Si 1.824 -3.256 -1.214", "Si -1.348 2.770 -2.203", "O -0.432 2.187 -1.010", "O 1.019 0.072 -1.358", "O 2.252 -0.592 2.344", "O -2.239 -2.553 1.972", "O 1.361 3.431 0.458", "O 2.917 1.130 0.354", "O -1.549 1.142 1.158", "O -3.327 -0.718 0.130", "H 2.575 0.059 1.664", "H 0.809 -1.076 1.554", "H 1.970 -3.388 -2.682", "H 1.264 -4.499 -0.632", "H 3.128 -2.934 -0.589", "H -1.088 4.218 -2.474", "H -1.122 2.052 -3.496", "H -2.811 2.656 -1.911", "H -2.037 -1.315 -0.924", "H 2.919 -1.295 2.359", "H -1.165 1.583 0.346", "H -3.151 -1.401 0.814", "H -1.382 -2.125 1.728", "H 0.644 3.010 -0.111", "H 0.939 3.594 1.314", "H 2.457 1.991 0.496", "H 2.341 0.690 -0.316", "H -0.980 0.350 1.266", "H -2.378 -2.324 2.903", "H -2.823 0.062 0.470", "H 0.412 0.885 -1.242"], "saddle 3": ["O 0.068 0.355 1.114", "Ge 0.392 -0.995 -0.198", "O 2.079 -0.197 -0.774", "Si 1.278 -2.627 1.446", "Si -1.463 -0.979 -2.491", "O -2.703 -1.035 -1.287", "O -2.520 -1.880 -0.129", "O -2.391 -0.258 1.984", "O -0.716 2.685 -0.161", "O 1.378 2.184 -1.910", "O 4.055 0.268 0.979", "O -3.263 1.683 -0.776", "O 2.061 1.072 2.821", "H -0.199 1.197 0.672", "H 2.426 -0.698 -1.530", "H 1.737 -3.877 0.765", "H 0.219 -3.064 2.408", "H 2.432 -2.169 2.278", "H -2.505 -0.750 -3.554", "H -0.841 -2.279 -2.827", "H -0.577 0.193 -2.702", "H -2.546 -1.230 0.634", "H -2.927 0.543 1.881", "H -1.458 0.024 1.763", "H -1.584 2.359 -0.486", "H -0.067 2.558 -0.891", "H 1.056 1.944 -2.792", "H 1.665 1.320 -1.509", "H 4.398 -0.595 1.254", "H 3.343 0.059 0.313", "H -3.172 0.708 -0.829", "H -3.805 1.841 0.012", "H 2.844 0.828 2.283", "H 1.305 0.813 2.236"]}, "run_times": ["search by a learned potential (OrbMol-v2) plus a model of solvation (34 atoms): 799 s on 32 vCPUs (Intel Xeon).", "convergence of saddles, with the descents to their ends, by B3LYP-D4 in C-PCM water, in PySCF, 4 runs (34 atoms): 473 to 2,520 s each on 16 vCPUs (AMD EPYC, Intel Xeon).", "relaxation of the lowest candidates by B3LYP-D4 in C-PCM water, in PySCF, 5 runs (34 atoms): 67 to 803 s each on 16 vCPUs (AMD EPYC, Intel Xeon).", "vibrations by B3LYP-D4 in C-PCM water, in PySCF, 6 runs (34 atoms): 997 to 2,281 s each on 32 vCPUs (AMD EPYC, Intel Xeon).", "def2-TZVPD single points in PySCF, in four functionals in SMD water, and in ωB97M-V also in C-PCM and a vacuum, 7 runs (34 atoms): 976 to 1,446 s each on 8 vCPUs (AMD EPYC, Intel Xeon).", "search by a learned potential (OrbMol-v2) plus a model of solvation, 4 runs (13 to 21 atoms): 35 to 917 s each on 16 vCPUs (AMD EPYC).", "relaxation of the lowest candidates by B3LYP-D4 in C-PCM water, in PySCF, 6 runs (3 to 21 atoms): 17 to 841 s each on 4 vCPUs (AMD EPYC, Intel Xeon).", "vibrations by B3LYP-D4 in C-PCM water, in PySCF, 4 runs (13 to 21 atoms): 110 to 324 s each on 16 vCPUs (AMD EPYC, Intel Xeon).", "def2-TZVPD single points in PySCF, in four functionals in SMD water, and in ωB97M-V also in C-PCM and a vacuum, 6 runs (3 to 21 atoms): 18 to 374 s each on 4 vCPUs (AMD EPYC, Intel Xeon).", "search by a learned potential (OrbMol-v2) plus a model of solvation, 2 runs (3 to 4 atoms): 10 to 60 s each on 4 vCPUs (AMD EPYC).", "vibrations by B3LYP-D4 in C-PCM water, in PySCF, 2 runs (3 to 4 atoms): 7 to 13 s each on 4 vCPUs (AMD EPYC)."]}